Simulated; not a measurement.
{"formula": "BaF2", "space_group": "Fm-3m", "property": "refractive index and optical absorption", "method": {"name": "r²SCAN by independent particles, moved to HSE06's gap, without excitons, local fields, phonons or spin–orbit coupling", "program": "dft", "known_error": "In our tests on 54 crystals with direct gaps over 1.2 eV, it missed the refractive index measured below the gap by 3% on average, while Abbe numbers were about a quarter too high, and absorption near the edge was often only half the measured."}, "notes": ["The onsets rest on HSE06's gap, which is too narrow in such halides, and leave out excitons, which lower a real edge and so take back part of that error. In our tests on five, that gap lay from 1.5 eV under the measured edge of absorption to 0.3 above it.", "The remaining notes are on the crystal's structure and ground state.", "The gap of a halide in r²SCAN is typically 25 to 35% too narrow, by our tests."], "values": {"refractive_index_at_long_wavelengths": 1.5, "electronic_permittivity": 2.26, "refractive_index_at_589_nm": 1.51, "abbe_number": 91, "onset_of_direct_absorption_at_1_per_μm_eV": 8.88, "onset_above_band_gap_eV": 0.12, "onset_of_direct_absorption_at_10_per_μm_eV": 9.39, "direct_absorption_at_589_nm_per_μm": 0, "efficiency_of_an_ideal_solar_cell_0.5_μm_thick_by_direct_absorption_percent": 0.0}, "measured": ["The measured electronic permittivity is 2.12, at 22 °C, by fitting infrared reflectivity spectra (Passerat de Silans et al., arXiv:0905.4710, 2009).", "The measured refractive index is 1.465, for light of 2,000 nm, at 300 K, by refraction through a prism (Leviton et al., arXiv:0805.0090, 2008).", "An index that is measured with visible or near-infrared light lies above its long-wavelength limit, and the more so the nearer the light is to the gap.", "Measured: electronic permittivity 2.09.", "Measured: electronic permittivity 2.16.", "Measured: electronic permittivity 2.15 (fluorite, 298 K).", "Measured: refractive index 1.46 (at 588 nm).", "Measured: refractive index 1.42 (at 10000 nm).", "Measured: refractive index 1.46 (infrared optical material)."], "structure": {"cell": {"a": 6.195}, "sites": [["Ba", "4a", 0, 0, 0], ["F", "8c", 0.25, 0.25, 0.25]], "relaxed_in": "r²SCAN", "starting_structure": "a calculated one from the Open Quantum Materials Database"}, "ground_state": {"method": "r²SCAN", "program": "dft", "energy_above_hull_meV_per_atom": 0, "magnetic_order": "none"}, "notes_on_the_results": {"notes": ["Every transition is moved up by 1.36 eV, which makes the least direct gap 8.87 eV, as in HSE06. The band gap in HSE06 is 8.76 eV, and without phonons nothing is absorbed between the two.", "The transition across r²SCAN's least direct gap, at Γ, is allowed: its Kane energy 2|p|²/m is 6.23 eV, as a mean over polarisations. That is summed over the 3 transitions within about 0.03 eV of the lowest.", "Up to 16 eV, the mean ε₂, smoothed by 0.1 eV, has peaks of 1.6 at 10.7 eV, 4.6 at 12.1 eV, 3.1 at 14.1 eV and 2.2 at 15.1 eV.", "The remaining notes are on the crystal's structure and ground state.", "The crystal's relaxation began in space group C2/m with 3 atoms in the primitive cell, and ended within 0.03 Å of the higher symmetry of space group Fm-3m."]}, "run_times": {"this_property": ["HSE06 single point with band energies (3 atoms, 75 k-points, bands at 8 k-points): 6 s on 16 vCPUs (AMD EPYC).", "r²SCAN single point with independent-particle optics (3 atoms, 300 k-points, 150-point k-mesh for the optics, 32 bands, k·p interpolation between the k-points): 18 s on 4 vCPUs (AMD EPYC).", "r²SCAN single point with independent-particle optics (3 atoms, 300 k-points, 1 k-point for the optics, 15 empty bands): 5 s on 4 vCPUs (AMD EPYC).", "Together these used 3.1 vCPU-minutes."]}}